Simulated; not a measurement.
{"formula": "AgScSnTe3", "space_group": "Cmcm", "property": "Mössbauer parameters", "of": {"nucleus": "119Sn"}, "method": {"name": "r²SCAN+rVV10", "program": "dft", "known_error": "In our tests its isomer shifts missed 27 measured ones by 0.12 mm/s on average, and its splittings were typically a quarter off, and too large for tin(II)."}, "notes": ["The parameters are for atoms at rest. Velocities are for the γ ray of 23.87 keV. The splitting has the sign of eQVzz, for the excited level's tabulated quadrupole moment Q of −132 mb (Stone, IAEA, INDC(NDS)-0833, 2021).", "The isomer shift is against CaSnO₃ or SnO₂, from the density at the nucleus by a straight line that is fitted to the measured shifts of 27 sites. How well it ranks similar crystals hasn't been tested.", "Spin–orbit coupling is left out, which can move the gradients at and beside Sn and Te. In our tests it moved some heavy elements' by next to nothing, and Bi's in Bi₂Se₃ by over half.", "The remaining notes are on the crystal's structure and ground state.", "r²SCAN+rVV10 puts Cu's and Ag's filled d levels too high, so such a compound's gap is typically 0.6 to 1.1 eV too narrow, and can close.", "With spin–orbit coupling a gap in r²SCAN+rVV10 is usually too narrow, so it needn't be nearer the real one than the gap without."], "structure": {"cell": {"a": 4.224, "b": 14.292, "c": 10.893}, "sites": [["Ag", "4c", 0, 0.471, 0.25], ["Sc", "4a", 0, 0, 0], ["Sn", "4c", 0, 0.7673, 0.25], ["Te", "4c", 0, 0.096, 0.25], ["Te", "8f", 0, 0.3575, 0.0485]], "relaxed_in": "r²SCAN+rVV10", "starting_structure": "a calculated one from the Open Quantum Materials Database"}, "values": {"sites": {"Sn": {"isomer_shift_mm_per_s": 3.71, "quadrupole_splitting_mm_per_s": 0.36, "Vzz_1e21_V_per_m2": -4.24, "asymmetry": 0.27, "Vzz_axis": "along a"}}}, "ground_state": {"method": "r²SCAN+rVV10", "program": "dft", "energy_above_hull_meV_per_atom": 80, "magnetic_order": "none"}, "notes_on_the_results": {"notes": ["By Löwdin's projections, Sn's valence shell holds 1.94 s and 1.80 p electrons, of which the p orbital along the axis of Vzz holds 0.62 electrons, and the two across it 0.59 each on average. These counts move charge from anions to cations, so they compare only between sites with like neighbours, and to about 0.03 electron. In our tests an imbalance of under 0.2 electron followed the gradient poorly. In a few test crystals an s electron was worth about +3.6 mm/s of shift, and a p electron −0.4."]}, "run_times": {"this_property": ["r²SCAN+rVV10 single point with electric field gradients (12 atoms, 144 k-points): 27 s on 4 vCPUs (AMD EPYC).", "r²SCAN+rVV10 single point (12 atoms, 144 k-points): 41 s on 4 vCPUs (AMD EPYC).", "Together these used 4.5 vCPU-minutes."]}}